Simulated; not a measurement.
{"guest": "Pt", "face": "RhAl(110)", "about": "Pt in place of Al, from the face inwards. That bears on whether it gathers at the face of a growing film of RhAl, or is buried in it. The face was cut from the crystal with a = 2.99 Å, with Al and Rh outermost.", "method": "Plane-wave PAW DFT in VASP 6.6.1, with its usual datasets at 450 eV. rev-vdW-DF2 made the structures, from the proposals of the learned potential PET-MAD. RPBE, BEEF-vdW and r²SCAN+rVV10 are single points on those, with all lengths scaled to each one's own lattice. The face is an ideal one, in a small cell with no other defect, and energies are electronic unless they say otherwise. The slab is Al36Rh36, 10.7 Å thick with its lowest 24 atoms held, in a cell of 0.76 nm² by 24.1 Å. Its k-mesh is 3×3 for structures and 4×4 shifted for energies, which are extrapolated from a Gaussian smearing of 0.2 eV, and have a dipole correction. The slab's runs have no spin, and each state was tested for a magnet from one start in rev-vdW-DF2. Against rev-vdW-DF2's, lengths are +1.1% in RPBE, +0.7% in BEEF-vdW, -0.5% in r²SCAN+rVV10. The guest is counted from solid Pt, and the atom that it replaces from solid Al, which needn't be in equilibrium with this compound.", "search": "One Al atom was replaced in each of 3 of its planes. At each site, PET-MAD relaxed 32 starts up to 1.5 Å off the site, and DFT the lowest one or two that stayed within 2.4 Å of it and left the other atoms on theirs. Any structure in which whole planes of the film had slid was set aside, even if lower, since these values are for the unfaulted film. The guest may be lower between the atoms, on top of the face, or where a neighbour has filled the site, none of which is sought here, and nor is any barrier.", "known_errors": ["Our check against measurements, mostly quoted ones, had only lone atoms in pure metals, with no halogen and only two on a lattice site. It added the interstitials' zero-point energies. For the deepest H's energy against the enthalpy of solution in the bulk, in 14 cases (H), rev-vdW-DF2 was off by a mean 0.11 eV (24% of their mean size), and by 21% in the changes between them, which met our mark. The first figure is 42% in RPBE, 52% in BEEF-vdW and 23% in r²SCAN+rVV10. For the face's state against the deepest, beside the enthalpy of segregation, in 15 cases (C, S, Si and H), rev-vdW-DF2 was off by a mean 0.29 eV (23% of their mean size), and by 56% in the changes between them, which missed our mark. The first figure is 25% in RPBE, 25% in BEEF-vdW and 30% in r²SCAN+rVV10. Those on a lattice site were off by 0.70 eV (50%) and 0.75 eV (79%), against measurements that we had marked beforehand as weak.", "In random samples, the differences between a case's states and tops moved by a mean 0.01 eV (1% of their mean size) and at most 0.10 eV, in 174 cases, with two more k-points each way in rev-vdW-DF2. Lone atoms' formation energies then moved by a mean 0.01 eV (1% of their mean size) and at most 0.14 eV, in 171 cases. The Bader charges' grid wasn't tested.", "Our DFT code, a second code with its own datasets, differed on the energies between states and tops by a mean 0.02 eV (1% of their mean size) and at most 0.14 eV, in 122 cases, and in r²SCAN+rVV10 by a mean 0.02 eV (1% of their mean size) and at most 0.15 eV, in 122 cases. It didn't repeat the formation energies.", "On lattice sites, a larger slab moved those differences in rev-vdW-DF2 by a mean 0.11 eV (13% of their mean size) and at most 0.53 eV, in 18 cases, and the formation energies by a mean 0.09 eV (5% of their mean size) and at most 0.59 eV, in 20 cases.", "Between the atoms, a larger slab moved those differences in rev-vdW-DF2 by a mean 0.08 eV (4% of their mean size) and at most 0.37 eV, in 9 cases, and the formation energies by a mean 0.05 eV (4% of their mean size) and at most 0.20 eV, in 9 cases.", "With three times the starts, on the same potential, 1 of 119 states and 1 of 15 tops were new or over 0.05 eV lower."], "sites": [{"site_under_the_outermost_atoms_Å": 0.0, "the_guest_lies": "in the site", "formation_energy_eV": {"rev-vdW-DF2": 1.97, "RPBE": 1.69, "BEEF-vdW": 1.72, "r²SCAN+rVV10": 2.08, "range": "0.39 eV, 21% of their mean size", "signs": "agree"}, "energy_over_that_at_4.3_Å_eV": {"rev-vdW-DF2": -0.76, "RPBE": -0.9, "BEEF-vdW": -0.9, "r²SCAN+rVV10": -0.94, "range": "0.18 eV, 21% of their mean size", "signs": "agree"}, "in_rev-vdW-DF2": {"move_off_the_site_Å": 0.07, "height_over_the_clean_face's_outermost_atoms_Å": 0.07, "nearest_neighbours_Å": {"Rh": [2.68, 2.68, 2.69, 2.69, 2.77, 2.77], "Al": [2.82, 2.82, 3.1, 3.1]}, "bader_charge_e": -0.66, "largest_move_of_a_film_atom_Å": 0.17, "it_and_its_neighbours_Å": "Pt 0.00 0.00 0.07; Rh 2.58 -0.66 -0.20; Rh -2.58 0.66 -0.20; Rh -1.60 -2.14 -0.20; Rh 1.60 2.14 -0.20; Rh -0.49 1.39 -2.27; Rh 0.49 -1.39 -2.27; Al -0.94 2.66 0.00; Al 0.94 -2.66 0.00; Al -1.99 -0.71 -2.19; Al 1.99 0.71 -2.19"}}, {"site_under_the_outermost_atoms_Å": 2.2, "the_guest_lies": "in the site", "formation_energy_eV": {"rev-vdW-DF2": 2.72, "RPBE": 2.58, "BEEF-vdW": 2.63, "r²SCAN+rVV10": 3.01, "range": "0.43 eV, 16% of their mean size", "signs": "agree"}, "energy_over_that_at_4.3_Å_eV": {"rev-vdW-DF2": -0.02, "RPBE": -0.02, "BEEF-vdW": 0.0, "r²SCAN+rVV10": -0.01, "range": "0.02 eV, of values near zero", "signs": "too near zero to tell"}, "in_rev-vdW-DF2": {"move_off_the_site_Å": 0.03, "height_over_the_clean_face's_outermost_atoms_Å": -2.15, "nearest_neighbours_Å": {"Rh": [2.6, 2.6, 2.65, 2.65, 2.65, 2.65, 2.69, 2.69], "Al": [2.94, 2.94, 2.97, 2.97, 2.97, 2.97]}, "bader_charge_e": -0.58, "largest_move_of_a_film_atom_Å": 0.14, "it_and_its_neighbours_Å": "Pt 0.00 0.00 -2.15; Rh -0.53 1.50 -0.09; Rh 0.53 -1.50 -0.09; Rh -2.54 0.74 -2.24; Rh 2.54 -0.74 -2.24; Rh 1.51 2.17 -2.24; Rh -1.51 -2.17 -2.24; Rh -0.51 1.44 -4.37; Rh 0.51 -1.44 -4.37; Al -1.95 -0.69 -0.06; Al 1.95 0.69 -0.06; Al -0.99 2.80 -2.17; Al 0.99 -2.80 -2.17; Al -1.96 -0.69 -4.27; Al 1.96 0.69 -4.27"}}, {"site_under_the_outermost_atoms_Å": 4.3, "the_guest_lies": "in the site", "formation_energy_eV": {"rev-vdW-DF2": 2.73, "RPBE": 2.59, "BEEF-vdW": 2.62, "r²SCAN+rVV10": 3.02, "range": "0.43 eV, 16% of their mean size", "signs": "agree"}, "in_rev-vdW-DF2": {"move_off_the_site_Å": 0.02, "height_over_the_clean_face's_outermost_atoms_Å": -4.29, "nearest_neighbours_Å": {"Rh": [2.64, 2.64, 2.66, 2.66, 2.66, 2.66, 2.67, 2.67], "Al": [2.94, 2.94, 2.95, 2.95, 2.96, 2.96]}, "bader_charge_e": -0.65, "largest_move_of_a_film_atom_Å": 0.12, "it_and_its_neighbours_Å": "Pt 0.00 0.00 -4.29; Rh -0.51 1.46 -2.15; Rh 0.51 -1.46 -2.15; Rh 2.56 -0.73 -4.32; Rh -2.56 0.73 -4.32; Rh 1.54 2.17 -4.32; Rh -1.54 -2.17 -4.32; Rh 0.51 -1.44 -6.48; Rh -0.51 1.44 -6.48; Al 0.98 -2.77 -4.29; Al -0.98 2.77 -4.30; Al -1.96 -0.69 -2.19; Al 1.96 0.69 -2.19; Al 1.96 0.69 -6.40; Al -1.97 -0.69 -6.39"}}], "run_times": ["rev-vdW-DF2 single points on a crystal at several volumes in VASP, 3 runs (1 to 2 atoms): 353 to 419 s each on 16 vCPUs (AMD EPYC, Intel Xeon).", "RPBE single points on a crystal at several volumes in VASP, 3 runs (1 to 2 atoms): 19 to 27 s each on 16 vCPUs (AMD EPYC).", "BEEF-vdW single points on a crystal at several volumes in VASP, 3 runs (1 to 2 atoms): 347 to 467 s each on 16 vCPUs (AMD EPYC).", "r²SCAN+rVV10 single points on a crystal at several volumes in VASP, 3 runs (1 to 2 atoms): 100 to 132 s each on 16 vCPUs (AMD EPYC).", "a search with the learned potential PET-MAD, 4 runs (72 atoms): 43 to 72 s each on 16 vCPUs (AMD EPYC).", "rev-vdW-DF2 relaxation of a slab in VASP, with the learned potential PET-MAD choosing the steps, 5 runs (72 atoms): 822 to 1,335 s each on 16 vCPUs (AMD EPYC, Intel Xeon).", "rev-vdW-DF2 single point on a slab in VASP, with Bader's charges by critic2, 4 runs (72 atoms): 408 to 664 s each on 16 vCPUs (AMD EPYC, Intel Xeon).", "RPBE, BEEF-vdW and r²SCAN+rVV10 single points on a slab in VASP, 4 runs (72 atoms): 3,312 to 4,707 s each on 16 vCPUs (AMD EPYC, Intel Xeon).", "rev-vdW-DF2 test for spin in VASP, 4 runs (72 atoms): 7,672 to 12,145 s each on 16 vCPUs (AMD EPYC, Intel Xeon)."]}